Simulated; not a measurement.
{"formula": "LaMg3In2", "space_group": "C2/m", "property": "orbital make-up of the electronic states", "method": {"name": "r²SCAN, with Löwdin's projections of the states", "program": "our DFT code", "known_error": "In our tests on 61 crystals, our DFT code and VASP agreed within 0.05 eV on a centre and 1 point on a share nine times in ten, but another choice of orbitals often changes a share by 10 to 60% of itself, and typically moves a centre by 0.1 eV, or by 0.3 for an early metal's d and 0.7 for a metal's p."}, "notes": ["Our DFT code projects the states on free atoms' orbitals, made orthogonal by Löwdin's method, and our own script averages over energy, so counts and shares are approximate.", "A shell's centre is the mean energy of the middle 80% of its filled states, over all its element's atoms, and its marks are the means around their 10% and 90% points. Its count includes its share of the bonds, so a formally empty shell has one too.", "Energies are from the Fermi level, and states are counted down to −12 eV, or −17 for La 5d, In 5s and In 5p. A shell may have gaps between its marks, so its centre is a mean and needn't be a level. Weight in a distant band can pull a mark far out, and the centre too.", "Densities of states are of both spins, and are converged to about 5%, except beside narrow peaks and in dips. Those at the Fermi level are averaged over about 0.1 eV, so beside a steep edge they take in its tail.", "The rest of the states lies in shells that aren't named, such as most elements' outer s, or in no orbital, as between the atoms. Most metals' empty p shells aren't projected on, so their neighbours' counts and shares take in part of that weight.", "The d shell of La is wide enough to take in part of the neighbours' states, so its weight in the filled states and at the Fermi level can be too high.", "The f shell of La is empty in the free atom, so its count is mixed in from other states, and its weight in the filled states and at the Fermi level depends much on the projection.", "These states are calculated without spin–orbit coupling, which would split In 5p."], "structure": {"cell": {"a": 17.53, "b": 4.859, "c": 7.765, "beta": 111.54}, "sites": [["La", "4i", 0.1222, 0, 0.189], ["Mg", "4i", 0.0678, 0, 0.6976], ["Mg", "4i", 0.3059, 0, 0.0836], ["Mg", "4i", 0.3673, 0, 0.4944], ["In", "4i", 0.2326, 0, 0.6804], ["In", "4i", 0.4834, 0, 0.1704]], "relaxed_in": "r²SCAN", "starting_structure": "a calculated one from the Alexandria database"}, "values": {"filled_shells": {"La 5d": {"electrons_per_atom": 2.4, "centre_eV": -1.83, "lower_mark_eV": -5.3, "upper_mark_eV": -0.4}, "La 4f": {"electrons_per_atom": 0.1, "centre_eV": -1.13, "lower_mark_eV": -3.2, "upper_mark_eV": -0.2}, "In 5s": {"electrons_per_atom": 1.4, "centre_eV": -5.77, "lower_mark_eV": -7.2, "upper_mark_eV": -2.5}, "In 5p": {"electrons_per_atom": 3.1, "centre_eV": -2.05, "lower_mark_eV": -4.5, "upper_mark_eV": -0.6}}, "states_at_the_fermi_level_per_eV_per_atom": 0.38, "mean_states_per_eV_per_atom_in_ranges_from_the_fermi_level": {"−1.5 to 0 eV": 0.52, "−0.3 to 0 eV": 0.31, "0 to 0.3 eV": 0.35, "0 to 1.5 eV": 0.57}, "shares_at_the_fermi_level_percent": {"La 5d": 39, "In 5p": 27, "La 4f": 4, "In 5s": 3, "the rest": 27}, "states_at_the_fermi_level_per_eV_per_atom_of_its_element": {"La 5d": 0.9, "La 4f": 0.081, "In 5s": 0.032, "In 5p": 0.31}}, "ground_state": {"method": "r²SCAN", "program": "our DFT code", "energy_above_hull_meV_per_atom": 27, "magnetic_order": "none"}, "notes_on_the_results": {"notes": ["Within 1.5 eV of the Fermi level the density of states, per eV and atom and averaged over about 0.1 eV, is highest (1.02) at the upper end of that range. Within 1.5 eV of the Fermi level it is lowest (0.29) at +0.25 eV."]}, "run_times": {"this_property": ["Our DFT code, r²SCAN single point with density of states (12 atoms, 320 k-points, 1,764-point k-mesh for the density of states): 94 s on 16 vCPUs (AMD EPYC)."]}}